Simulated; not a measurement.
{"formula": "Ru2ZrSn", "space_group": "Fm-3m", "property": "electronic permittivity and Born charges", "method": {"name": "HSE06 perturbation theory, with the ions held, on the structure from r²SCAN", "program": "dft", "known_error": "In our tests of HSE06 on 19 crystals without moments, the electronic permittivity was typically 2% from the measured one, and at worst 35% too low."}, "notes": ["HSE06, or a U, can also open a gap in a crystal that is really a metal, and an insulator's response then doesn't apply to it.", "The indices and the reflectance, at normal incidence, hold well below the gap and above the vibrations, and the polarisability is by Clausius and Mossotti's relation.", "The structure's stability wasn't tested in HSE06.", "The remaining notes are on the crystal's structure and ground state.", "The ground state's two gaps alone don't show whether spin–orbit coupling has inverted the bands."], "caution": "Some of these results are doubtful; see the notes after them.", "structure": {"cell": {"a": 6.434}, "sites": [["Ru", "8c", 0.25, 0.25, 0.25], ["Zr", "4a", 0, 0, 0], ["Sn", "4b", 0.5, 0.5, 0.5]], "relaxed_in": "r²SCAN", "starting_structure": "a calculated one from the Open Quantum Materials Database"}, "values": {"electronic_permittivity": 24.1, "refractive_index": 4.9, "principal_refractive_indices": [4.905, 4.905, 4.905], "birefringence": 0.0, "reflectance_below_the_gap": 0.437, "electronic_polarisability_Å3_per_formula_unit": 14.1, "electronic_permittivity_tensor": [[24.1, 0, 0], [0, 24.1, 0], [0, 0, 24.1]], "born_charges_e": [{"site": "Ru", "mean": -4.91}, {"site": "Zr", "mean": 5.67}, {"site": "Sn", "mean": 4.14}]}, "ground_state": {"method": "r²SCAN", "program": "dft", "energy_above_hull_meV_per_atom": 0, "magnetic_order": "none"}, "notes_on_the_results": {"notes": ["The crystal has no gap in r²SCAN, and a separate run found one of 0.48 eV in HSE06. In our tests on eight semiconductors of Ru or Ir, HSE06's gaps were 0.3 eV wider than measured on average, and r²SCAN's were the nearer in six. Band gap in HSE06, with spin–orbit coupling: 0.47 eV, against 0.48 eV without it. With it the least direct gap is 0.51 eV.", "Where the gap without exact exchange is narrow or closed, as it is here, HSE06's electronic permittivity can be far off.", "The remaining notes are on the crystal's structure and ground state.", "The ground state's bands, in r²SCAN, touch or overlap only slightly, and that functional can close a real gap."]}, "run_times": {"this_property": ["HSE06 single point (4 atoms, 5×5×5 k-mesh): 6 s on 16 vCPUs (AMD EPYC).", "HSE06 DFPT permittivity and Born charges with their ground state (4 atoms, 5×5×5 k-mesh, 8×8×8 non-uniform k-mesh for the field's response in a reduced basis, 3×3×3 k-mesh for the exact exchange in that response): 2.0 min on 16 vCPUs (AMD EPYC).", "Together these used 33 vCPU-minutes."]}}